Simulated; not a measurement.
{"formula": "Y2CoIr4P3", "space_group": "P-4m2", "property": "Bader charges", "method": {"name": "r²SCAN, with Bader's analysis of the density", "program": "our DFT code", "known_error": "In our tests on over 100 crystals, our DFT code's and VASP's mean charges of an element differed by 0.01 e in the median, and by about 0.3 e at most, in perchlorates, where our DFT code's match a calculation with all the electrons."}, "notes": ["Sites are numbered by element in the order of the structure's list, and are given only where an element's atoms differ by 0.05 e or more.", "A Bader charge is not an oxidation state: in a salt it's usually smaller, and in an alloy it also counts how the atoms share the space.", "Our own script averages the atoms' charges, and gives any maximum of the density on a bond between two like atoms of a non-metal or metalloid to those atoms.", "Electrons between the atoms, as in an electride, count as an atom's unless the density has a maximum there.", "The values leave out spin–orbit coupling.", "The remaining notes are on the crystal's structure and ground state.", "r²SCAN puts the magnetic metals Cr, Fe and Co too low in energy beside many of their compounds, so one that has been made can seem unstable, most of all where that element is among its competing phases.", "r²SCAN can give a metal moments that are too large, or that the real one lacks, and can choose the wrong order."], "caution": "The crystal's structure or ground state is in some doubt; see the notes after the results.", "structure": {"cell": {"a": 4.032, "c": 9.804}, "sites": [["Y", "2g", 0, 0.5, 0.2458], ["Co", "1a", 0, 0, 0], ["Ir", "1c", 0.5, 0.5, 0.5], ["Ir", "1d", 0, 0, 0.5], ["Ir", "2g", 0, 0.5, 0.8699], ["P", "1b", 0.5, 0.5, 0], ["P", "2g", 0, 0.5, 0.6385]], "relaxed_in": "r²SCAN", "starting_structure": "a calculated one from the Alexandria database"}, "values": {"mean_charges_e": {"Y": 1.81, "Co": 0.26, "Ir": -0.79, "P": -0.24}, "charges_of_unlike_sites_e": {"Ir1": -0.54, "Ir2": -0.54, "Ir3": -1.04, "P1": -0.29, "P2": -0.21}, "mean_basin_volumes_Å3": {"Y": 13.9, "Co": 11.2, "Ir": 19.4, "P": 14.3}}, "ground_state": {"method": "r²SCAN", "program": "our DFT code", "energy_above_hull_meV_per_atom": 66, "magnetic_order": "antiferromagnetic", "kind_of_order_is_decided_in_this_method": false}, "notes_on_the_results": {"notes": ["The remaining notes are on the crystal's structure and ground state.", "The magnetic order is undecided, since the lowest states are too close to rank with confidence."]}, "run_times": {"this_property": ["Our DFT code, r²SCAN single point with Bader charges (20 atoms, 288 k-points, spin-polarised): 50 s on 16 vCPUs (AMD EPYC)."]}}